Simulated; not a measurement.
{"formula": "SrCu2O2", "space_group": "I4_1/amd", "property": "relaxed structure and ground state", "method": {"name": "MS2", "program": "VASP 6.6.1", "in_general": "The crystal is relaxed with density functional theory in VASP, a plane-wave PAW code, using MS2, a meta-GGA functional, with spin. DFT starts from a learned potential's guess (PET-MAD or PET-OMat) where that lies near the starting structure, and from the starting structure too where the guess goes far. A few collinear magnetic orders are tried wherever a moment survives, and the relaxation keeps the starting symmetry unless such an order lowers it. All this is at 0 K, for perfectly ordered crystals, without zero-point energy, spin–orbit coupling, a Hubbard U or long-range dispersion forces. VASP gives the energies, forces and stresses, and our own optimiser moves the atoms and the cell, with the stress corrected for the finite cutoff. In our tests, runs on one structure settled in states up to 0.17 eV per atom apart, and volumes were up to 8% too small."}, "structure": {"origin_choice": 2, "cell": {"a": 5.455, "c": 9.789}, "sites": [["Sr", "4a", 0, 0.75, 0.125], ["Cu", "8d", 0, 0, 0.5], ["O", "8e", 0, 0.25, 0.1253]], "relaxed_in": "MS2", "starting_structure": "a calculated one from the Materials Project", "before_relaxation": {"space_group": "I4_1/amd", "origin_choice": 2, "cell": {"a": 5.451, "c": 9.829}, "sites": [["Sr", "4a", 0, 0.75, 0.125], ["Cu", "8d", 0, 0, 0.5], ["O", "8e", 0, 0.25, 0.1248]]}}, "values": {"volume_Å3_per_atom": 14.57, "density_g_per_cm3": 5.62, "formation_energy_eV_per_atom": -1.358, "band_gap_eV": 1.81, "least_direct_gap_eV": 1.81, "magnetic_order": "none"}, "notes_on_the_results": {"notes": ["Relaxed SrCu₂O₂: space group I4_1/amd, 10 atoms in the primitive cell, 14.57 Å³ per atom, 5.62 g/cm³", "Neighbours: Sr has 6 O (2 at 2.45 and 4 at 2.73 Å) [SrO₆ octahedron, uneven bonds]. Cu has 2 O at 1.83 Å (180° apart) and 2 Cu at 2.73 Å. O has 2 Cu at 1.83 Å (96° apart) and 3 Sr (1 at 2.45 and 2 at 2.73 Å). The shortest Sr–Cu distance is 3.29 Å and Sr–Sr 3.66 Å.", "Formation energy: −1.358 eV per atom, from fcc Sr (space group Fm-3m), fcc Cu (space group Fm-3m) and O₂ molecules.", "Magnetism: no moments survive from a start with parallel spins.", "Band gap (MS2): 1.81 eV, direct, at Γ."]}, "run_times": {"this_calculation": ["VASP, MS2 single point, 2 runs (10 atoms): 3.5 min (147 k-points) and 4.0 min (32 k-points, spin-polarised, light settings) on 4 vCPUs (AMD EPYC).", "The learned potential PET-OMat, finite-difference Hessian to precondition DFT's relaxation (10 atoms): 8 s on 4 vCPUs (AMD EPYC).", "VASP, MS2 relaxation (10 atoms, 32 k-points, 3 steps): 6.5 min on 16 vCPUs (AMD EPYC).", "VASP, MS2 single point with band energies (10 atoms, 75 k-points, bands at 64 k-points): 4.8 min on 16 vCPUs (AMD EPYC).", "Together these used 3.5 vCPU-hours."]}}